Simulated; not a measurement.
{"formula": "C8H16N2NiS2", "space_group": "C2/c", "property": "orbital make-up of the electronic states", "method": {"name": "r²SCAN+rVV10, with Löwdin's projections of the states", "program": "our DFT code", "known_error": "In our tests on 61 crystals, our DFT code and VASP agreed within 0.05 eV on a centre and 1 point on a share nine times in ten, but another choice of orbitals often changes a share by 10 to 60% of itself, and typically moves a centre by 0.1 eV, or by 0.3 for an early metal's d and 0.7 for a metal's p."}, "notes": ["Our DFT code projects the states on free atoms' orbitals, made orthogonal by Löwdin's method, and our own script averages over energy, so counts and shares are approximate.", "A shell's centre is the mean energy of the middle 80% of its filled states, over all its element's atoms, and its marks are the means around their 10% and 90% points. Its count includes its share of the bonds, so a formally empty shell has one too.", "Energies are from the valence-band top, and states are counted down to −12 eV. A shell may have gaps between its marks, so its centre is a mean and needn't be a level. Weight in a distant band can pull a mark far out, and the centre too.", "The shares of the highest filled and the lowest empty state are means over any states that are degenerate with them. Those within 0.3 eV can differ, since a flatter band nearby can outweigh that state.", "The rest of the states lies in shells that aren't named, such as most elements' outer s, or in no orbital, as between the atoms. Most metals' empty p shells aren't projected on, so their neighbours' counts and shares take in part of that weight."], "caution": "Some of these results are doubtful; see the notes after them.", "structure": {"cell": {"a": 15.317, "b": 7.186, "c": 9.567, "beta": 111.12}, "sites": [["N", "8f", 0.0812, 0.2017, 0.2674], ["H", "8f", 0.046, 0.2462, 0.0356], ["H", "8f", 0.0602, 0.4535, 0.1445], ["H", "8f", 0.1023, 0.4447, 0.401], ["H", "8f", 0.1102, 0.2304, 0.4997], ["H", "8f", 0.1814, 0.1298, 0.1768], ["H", "8f", 0.2128, -0.0024, 0.9961], ["H", "8f", 0.2254, 0.271, 0.3391], ["H", "8f", 0.2264, 0.4263, 0.1174], ["Ni", "4e", 0, 0.992, 0.25], ["C", "8f", 0.0325, 0.3109, 0.1292], ["C", "8f", 0.0724, 0.305, 0.3962], ["C", "8f", 0.179, 0.1538, 0.288], ["C", "8f", 0.206, 0.0223, 0.8798], ["S", "8f", 0.1152, 0.1982, 0.7959]], "relaxed_in": "r²SCAN+rVV10", "starting_structure": "a measured one from the Crystallography Open Database"}, "values": {"filled_shells": {"N 2p": {"electrons_per_atom": 3.1, "centre_eV": -6.38, "lower_mark_eV": -9.9, "upper_mark_eV": -3.0}, "H 1s": {"electrons_per_atom": 0.7, "centre_eV": -6.5, "lower_mark_eV": -10.3, "upper_mark_eV": -3.7}, "Ni 3d": {"electrons_per_atom": 8.7, "centre_eV": -1.18, "lower_mark_eV": -3.6, "upper_mark_eV": -0.2}, "C 2p": {"electrons_per_atom": 2.8, "centre_eV": -6.56, "lower_mark_eV": -9.7, "upper_mark_eV": -4.1}, "S 3p": {"electrons_per_atom": 4.5, "centre_eV": -2.52, "lower_mark_eV": -5.5, "upper_mark_eV": -0.3}}, "shares_within_0.3_eV_of_the_valence_band_top_percent": {"Ni 3d": 58, "S 3p": 36, "C 2p": 2, "H 1s": 2, "the rest": 3}, "shares_within_0.3_eV_of_the_conduction_band_bottom_percent": {"Ni 3d": 48, "S 3p": 25, "N 2p": 14, "H 1s": 3, "C 2p": 3, "the rest": 8}, "shares_of_the_highest_filled_state_percent": {"Ni 3d": 50, "S 3p": 44, "C 2p": 3, "H 1s": 1, "the rest": 2}, "shares_of_the_lowest_empty_state_percent": {"Ni 3d": 49, "S 3p": 25, "N 2p": 12, "H 1s": 3, "C 2p": 3, "the rest": 8}}, "ground_state": {"method": "r²SCAN+rVV10", "program": "our DFT code", "energy_above_hull_meV_per_atom": 149, "magnetic_order": "none"}, "notes_on_the_results": {"notes": ["What a shell has below the lowest energy that is counted, as in the 2s bands of N, O and F, is left out, so its count can be short. That limit may run through a band here, so the marks and centres of H 1s may depend on it.", "The remaining notes are on the crystal's structure and ground state.", "In our tests on crystals of molecules, so narrow a gap in r²SCAN+rVV10 was typically 40 to 50% narrower than HSE06's."]}, "run_times": {"this_property": ["Our DFT code, r²SCAN+rVV10 single point with density of states (58 atoms, 48 k-points, 567-point k-mesh for the density of states): 86 s on 16 vCPUs (AMD EPYC)."]}}